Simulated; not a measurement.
{"formula": "HgCrMoF6", "space_group": "P-31c", "property": "orbital make-up of the electronic states", "method": {"name": "r²SCAN+U (U = 1 eV on Cr and 2.7 eV on Mo), with Löwdin's projections of the states", "program": "our DFT code", "known_error": "In our tests on eleven compounds of Cr to Ni, VASP's U, which acts on other orbitals than our DFT code's, gave the d states 1 to 9 points more of the valence edge, in one made the lowest empty state another band's, and moved the d states' centre up by up to 0.4 eV and the anion's p down by up to 0.6 in the five where those were compared, while another choice of orbitals often changes a share by 10 to 60% of itself."}, "notes": ["Our DFT code projects the states on free atoms' orbitals, made orthogonal by Löwdin's method, and our own script averages over energy, so counts and shares are approximate.", "A shell's centre is the mean energy of the middle 80% of its filled states, over all its element's atoms, and its marks are the means around their 10% and 90% points. Its count includes its share of the bonds, so a formally empty shell has one too.", "What a shell has below the lowest energy that is counted, as in the 2s bands of N, O and F, is left out, so its count can be short.", "Energies are from the valence-band top, and states are counted down to −12 eV, or −17 for Hg 5d. A shell may have gaps between its marks, so its centre is a mean and needn't be a level. Weight in a distant band can pull a mark far out, and the centre too.", "The U lowers the filled states of the shell that it acts on and raises the empty ones, so these figures depend on its size.", "The shares of the highest filled and the lowest empty state are means over any states that are degenerate with them. Those within 0.3 eV can differ, since a flatter band nearby can outweigh that state.", "These states are calculated without spin–orbit coupling, which would split Hg 5d.", "The remaining notes are on the crystal's structure and ground state.", "The gap in r²SCAN+U may be too narrow, but a U on Mo or W can also open a gap in a crystal that is really a metal.", "r²SCAN+U can choose the wrong magnetic order, or give one to a crystal that really has none."], "caution": "Some of these results are doubtful; see the notes after them.", "structure": {"cell": {"a": 5.387, "c": 15.636}, "sites": [["Hg", "2b", 0, 0, 0], ["Cr", "2c", "1/3", "2/3", 0.25], ["Mo", "2d", "2/3", "1/3", 0.25], ["F", "12i", 0.0212, 0.3735, 0.185]], "relaxed_in": "r²SCAN+U (U = 1 eV on Cr and 2.7 eV on Mo)", "starting_structure": "a calculated one from the Alexandria database"}, "values": {"filled_shells": {"Hg 5d": {"electrons_per_atom": 10.0, "centre_eV": -3.48, "lower_mark_eV": -3.5, "upper_mark_eV": -3.4}, "Cr 3d": {"electrons_per_atom": 3.9, "centre_eV": -3.76, "lower_mark_eV": -6.9, "upper_mark_eV": -1.8}, "Mo 4d": {"electrons_per_atom": 3.8, "centre_eV": -3.42, "lower_mark_eV": -7.0, "upper_mark_eV": -1.2}, "F 2p": {"electrons_per_atom": 5.6, "centre_eV": -5.46, "lower_mark_eV": -6.8, "upper_mark_eV": -4.0}}, "shares_within_0.3_eV_of_the_valence_band_top_percent": {"F 2p": 1, "Cr 3d": 1, "Mo 4d": 1, "the rest": 97}, "shares_within_0.3_eV_of_the_conduction_band_bottom_percent": {"Cr 3d": 71, "F 2p": 19, "Mo 4d": 3, "the rest": 7}, "shares_of_the_highest_filled_state_percent": {"F 2p": 3, "Mo 4d": 1, "Cr 3d": 1, "the rest": 95}, "shares_of_the_lowest_empty_state_percent": {"Cr 3d": 68, "F 2p": 17, "Mo 4d": 7, "the rest": 9}, "other_spins_edge_below_the_valence_band_top_eV": 0.02, "other_spins_edge_above_the_conduction_band_bottom_eV": 0.88, "top_and_bottom_have_opposite_spins": false}, "ground_state": {"method": "r²SCAN+U", "program": "our DFT code", "energy_above_hull_meV_per_atom": 147, "magnetic_order": "ferromagnetic", "kind_of_order_is_decided_in_this_method": false}, "notes_on_the_results": {"notes": ["The rest of the states lies in shells that aren't named, such as most elements' outer s, or in no orbital, as between the atoms. At the valence-band top it is so large that the named shells are a poor description. Most metals' empty p shells aren't projected on, so their neighbours' counts and shares take in part of that weight.", "The remaining notes are on the crystal's structure and ground state.", "The magnetic order is undecided, since the lowest states are too close to rank with confidence."]}, "run_times": {"this_property": ["Our DFT code, r²SCAN+U single point with density of states (18 atoms, 108 k-points, 576-point k-mesh for the density of states, spin-polarised): 82 s on 16 vCPUs (Intel Xeon)."]}}